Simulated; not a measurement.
{"formula": "GaAlN2", "space_group": "P3m1", "property": "refractive index and optical absorption", "method": {"name": "r²SCAN by independent particles, moved to HSE06's gap, without excitons, local fields, phonons or spin–orbit coupling", "program": "dft", "known_error": "In our tests on 54 crystals with direct gaps over 1.2 eV, it missed the refractive index measured below the gap by 3% on average, while Abbe numbers were about a quarter too high, and absorption near the edge was often only half the measured."}, "notes": ["The remaining notes are on the crystal's structure and ground state.", "The gap in r²SCAN is typically 20 to 30% too narrow, by our tests."], "values": {"refractive_index_at_long_wavelengths": 2.1, "electronic_permittivity": 4.42, "refractive_index_at_589_nm": 2.15, "refractive_index_at_589_nm_by_polarisation": {"across c": 2.14, "along c": 2.17}, "birefringence_at_long_wavelengths": 0.035, "birefringence_at_589_nm": 0.038, "abbe_number": 35, "onset_of_direct_absorption_at_1_per_μm_eV": 4.24, "onset_above_band_gap_eV": 0.02, "onset_of_direct_absorption_at_10_per_μm_eV": 5.14, "direct_absorption_at_589_nm_per_μm": 0, "efficiency_of_an_ideal_solar_cell_0.5_μm_thick_by_direct_absorption_percent": 0.0}, "measured": ["Measured on Al0.5Ga0.5N (alloy, P63mc): electronic permittivity 4.4 (film, in the basal plane, infrared ellipsometry)."], "structure": {"cell": {"a": 3.143, "c": 5.093}, "sites": [["Ga", "1a", 0, 0, 0], ["Al", "1b", "1/3", "2/3", 0.498], ["N", "1a", 0, 0, 0.3852], ["N", "1b", "1/3", "2/3", 0.8698]], "relaxed_in": "r²SCAN", "starting_structure": "a calculated one from the Materials Project"}, "ground_state": {"method": "r²SCAN", "program": "dft", "energy_above_hull_meV_per_atom": 8, "magnetic_order": "none"}, "notes_on_the_results": {"notes": ["Every transition is moved up by 0.82 eV, which makes the least direct gap 4.21 eV, as in HSE06. That is also its band gap.", "The transition across r²SCAN's least direct gap, at Γ, is allowed: its Kane energy 2|p|²/m is 7.8 eV, as a mean over polarisations (12 across c and 0.00 along c). That is summed over the 2 transitions within about 0.03 eV of the lowest. Another strong transition lies only 0.13 eV higher, and isn't counted.", "Some polarisation reaches 1 per μm at 4.22 eV, and at 4.34 eV all of them do, a spread of 0.12 eV. By axis, it is first reached at 4.22 eV across c and 4.34 eV along c.", "Up to 11 eV, the mean ε₂, smoothed, has a peak of 7.4 at 9.0 eV.", "The onsets share the error of HSE06's gap. In our tests on crystals other than halides to which it gave 4 to 6 eV, HSE06 missed 14 measured band gaps by 0.4 eV on average, nearly always too narrow, and 28 edges of absorption by as much, either way."]}, "run_times": {"this_property": ["HSE06 single point (4 atoms, 144 k-points): 5 s on 16 vCPUs (AMD EPYC).", "r²SCAN single point with independent-particle optics, 2 runs (4 atoms, 450 k-points): 7 s (1 k-point for the optics, 7 empty bands) and 54 s (12 empty bands) on 4 vCPUs (Intel Xeon).", "Together these used 5.4 vCPU-minutes."]}}